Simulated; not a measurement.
{"formula": "ScGa3Al2", "space_group": "Cmmm", "property": "electric field gradients and quadrupole couplings", "method": {"name": "r²SCAN", "program": "dft", "known_error": "In our tests on 74 crystals, 83 quadrupole couplings of various elements lay typically 10% from the measured ones, and within 25% four times in five, though small ones can be far off."}, "notes": ["The gradients are for atoms at rest. Vzz is the tensor's principal value of largest size. A coupling is the size of eQVzz/h, for the isotope's tabulated quadrupole moment Q (Stone, IAEA, INDC(NDS)-0833, 2021). A site's number counts its element's sites in the structure's order."], "caution": "Some of these results are doubtful; see the notes after them.", "structure": {"cell": {"a": 4.171, "b": 12.067, "c": 4.007}, "sites": [["Sc", "2a", 0, 0, 0], ["Ga", "2c", 0.5, 0, 0.5], ["Ga", "4j", 0, 0.1701, 0.5], ["Al", "4i", 0, 0.3265, 0]], "relaxed_in": "r²SCAN", "starting_structure": "a calculated one from the Alexandria database"}, "values": {"sites": {"Sc": {"Vzz_1e21_V_per_m2": 0.22, "asymmetry": 0.14, "isotope": "45Sc", "quadrupole_coupling_size_MHz": 1.16, "highest_NQR_line_MHz": 0.249}, "Ga1": {"Vzz_1e21_V_per_m2": 6.73, "asymmetry": 0.55, "isotope": "69Ga", "quadrupole_coupling_size_MHz": 27.8, "highest_NQR_line_MHz": 14.6}, "Ga2": {"Vzz_1e21_V_per_m2": 4.42, "asymmetry": 0.05, "isotope": "69Ga", "quadrupole_coupling_size_MHz": 18.3, "highest_NQR_line_MHz": 9.15}, "Al": {"Vzz_1e21_V_per_m2": 0.81, "asymmetry": 0.74, "Vzz_axis": "along c", "isotope": "27Al", "quadrupole_coupling_size_MHz": 2.89, "highest_NQR_line_MHz": 0.797}}}, "ground_state": {"method": "r²SCAN", "program": "dft", "energy_above_hull_meV_per_atom": 80, "magnetic_order": "none"}, "notes_on_the_results": {"notes": ["By Löwdin's projections, Al's p orbital along the axis of Vzz holds 0.60 electrons, and the two across it 0.68 each on average. These counts move charge from anions to cations, so they compare only between sites with like neighbours, and to about 0.03 electron. In our tests an imbalance of under 0.2 electron followed the gradient poorly.", "At Sc, Ga1 and Ga2, a coarser mesh of k-points may change the gradient by up to a quarter, or by 0.04 × 10²¹ V/m² where it is small."]}, "run_times": {"this_property": ["r²SCAN single point with electric field gradients (6 atoms, 3,822 k-points): 11 s on 16 vCPUs (AMD EPYC).", "r²SCAN single point with electric field gradients (6 atoms, 1,920 k-points): 25 s on 4 vCPUs (AMD EPYC).", "r²SCAN single point (6 atoms, 864 k-points): 18 s on 4 vCPUs (AMD EPYC).", "Together these used 5.8 vCPU-minutes."]}}